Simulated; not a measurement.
{"formula": "ScPdGe", "space_group": "P-62m", "property": "phonon spectrum", "method": {"name": "harmonic phonons by finite displacements in r²SCAN", "program": "The DFT code for the forces and phonopy 4.13 for the interpolation, with our own scripts for the force constants and sums", "known_error": "In our tests on crystals that r²SCAN makes metals without moments, the entropy at 298 K was typically 2% from the measured one and at worst 13% too low (13 crystals), the highest optical frequency at Γ, without any longitudinal shift, typically 4% and at worst 14% (14), and the zone's boundary wasn't tested."}, "notes": ["The force constants are from frozen waves at 6 distinct wavevectors, on a superlattice that is at least 13 Å across.", "The electrons are smeared by 0.15 eV, which weakens any anomaly that comes from the Fermi surface.", "The sums over the modes are given whether or not the crystal survives to each temperature, and leave out anharmonicity, thermal expansion and the electrons' part.", "The k-points can move a metal's low modes far: in our tests a denser mesh raised one by half in one metal, and made a large imaginary one real in another.", "An instability that the Fermi surface causes between the calculated wavevectors could be missed, as could a weak one to a uniform strain.", "The Debye temperature is that of a Debye spectrum with the same mean frequency, and can lie far from the usual one, which rests on the sound waves.", "The dispersion's lines are in the reciprocal axes of the conventional cell, and run from Γ up to the wave that doubles the primitive cell. A point with * is interpolated, which is least sure for the lowest branches, and can make a real mode imaginary."], "caution": "The crystal's structure or ground state is in some doubt; see the notes after the results.", "structure": {"cell": {"a": 6.71, "c": 3.945}, "sites": [["Sc", "3f", 0.4231, 0, 0], ["Pd", "3g", 0.7515, 0, 0.5], ["Ge", "1a", 0, 0, 0], ["Ge", "2d", "1/3", "2/3", 0.5]], "relaxed_in": "r²SCAN", "starting_structure": "a calculated one from the Materials Project"}, "values": {"has_imaginary_modes": false, "highest_frequency_cm-1": 261, "optical_frequencies_at_gamma_cm-1": [80, 80, 90, 107, 107, 118, 127, 127, 164, 164, 168, 171, 190, 192, 192, 208, 216, 216, 224, 224, 243, 252, 261, 261], "frequencies_at_zone_boundary_cm-1": {"L": [54, 74, 82, 85, 104, 107, 109, 125, 129, 134, 138, 149, 154, 163, 163, 172, 183, 199, 208, 217, 223, 224, 237, 242, 248, 253, 261], "M": [59, 70, 74, 80, 80, 86, 105, 111, 113, 132, 133, 140, 157, 168, 174, 176, 187, 197, 211, 215, 221, 222, 231, 233, 249, 253, 255], "A": [75, 75, 80, 80, 108, 108, 112, 118, 136, 139, 139, 142, 148, 156, 156, 191, 191, 201, 205, 205, 210, 232, 232, 243, 257, 260, 260]}, "dispersion_cm-1": {"(ζ, 0, 0)": {"ζ = 0": [0, 0, 0, 80, 80, 90, 107, 107, 118, 127, 127, 164, 164, 168, 171, 190, 192, 192, 208, 216, 216, 224, 224, 243, 252, 261, 261], "ζ = 1/4*": [39, 42, 71, 79, 80, 93, 95, 98, 115, 127, 139, 150, 160, 165, 170, 189, 193, 204, 207, 210, 214, 223, 226, 240, 253, 257, 257], "ζ = 1/2": [59, 70, 74, 80, 80, 86, 105, 111, 113, 132, 133, 140, 157, 168, 174, 176, 187, 197, 211, 215, 221, 222, 231, 233, 249, 253, 255]}, "(ζ, ζ, 0)": {"ζ = 0": [0, 0, 0, 80, 80, 90, 107, 107, 118, 127, 127, 164, 164, 168, 171, 190, 192, 192, 208, 216, 216, 224, 224, 243, 252, 261, 261], "ζ = 1/3*": [60, 71, 77, 77, 81, 81, 117, 117, 118, 118, 139, 148, 148, 158, 180, 180, 183, 185, 212, 223, 223, 228, 228, 228, 248, 253, 253], "ζ = 1/2": [59, 70, 74, 80, 80, 86, 105, 111, 113, 132, 133, 140, 157, 168, 174, 176, 187, 197, 211, 215, 221, 222, 231, 233, 249, 253, 255]}, "(0, 0, ζ)": {"ζ = 0": [0, 0, 0, 80, 80, 90, 107, 107, 118, 127, 127, 164, 164, 168, 171, 190, 192, 192, 208, 216, 216, 224, 224, 243, 252, 261, 261], "ζ = 1/4": [56, 56, 72, 72, 89, 109, 109, 116, 129, 132, 132, 151, 161, 169, 169, 174, 174, 178, 218, 218, 222, 241, 241, 247, 248, 252, 252], "ζ = 1/2": [75, 75, 80, 80, 108, 108, 112, 118, 136, 139, 139, 142, 148, 156, 156, 191, 191, 201, 205, 205, 210, 232, 232, 243, 257, 260, 260]}}, "density_of_states": {"bin_width_cm-1": 20, "percent_of_modes": [0, 0, 3, 9, 8, 7, 12, 9, 8, 9, 8, 12, 13, 0]}, "mean_frequency_cm-1": 162, "mean_frequency_by_element_cm-1": {"Sc": 194, "Pd": 117, "Ge": 175}, "debye_temperature_of_the_mean_frequency_K": 311, "widest_gap_cm-1": 0, "zero_point_energy_meV_per_atom": 30.2, "vibrational_free_energy_meV_per_atom": {"50 K": 30, "100 K": 26, "200 K": 7, "298 K": -24, "600 K": -159, "1000 K": -399}, "vibrational_entropy_J_per_K_mol_atoms": {"50 K": 3.4, "100 K": 11.4, "200 K": 24.9, "298 K": 34.0, "600 K": 51.0, "1000 K": 63.6}, "isochoric_heat_capacity_J_per_K_mol_atoms": {"50 K": 7.2, "100 K": 16.1, "200 K": 22.0, "298 K": 23.6, "600 K": 24.6, "1000 K": 24.8}, "isochoric_specific_heat_at_298_K_J_per_g_K": 0.315, "mean_on_site_force_constant_N_per_m": {"Sc": 106, "Pd": 100, "Ge": 147}, "rms_displacement_along_one_axis_at_298_K_Å": {"Sc": 0.083, "Pd": 0.09, "Ge": 0.08}, "rms_displacement_along_one_axis_at_0_K_Å": {"Sc": 0.047, "Pd": 0.04, "Ge": 0.04}, "rms_displacement_by_axis_at_298_K_Å": {"Sc": {"c": 0.082, "perpendicular to c": 0.084}, "Pd": {"c": 0.109, "perpendicular to c": 0.079}, "Ge": {"c": 0.073, "perpendicular to c": 0.084}}}, "ground_state": {"method": "r²SCAN", "program": "dft", "energy_above_hull_meV_per_atom": 0, "magnetic_order": "none"}, "notes_on_the_results": {"notes": ["The zone's boundary is listed only where a wave doubles the cell. The softest mode there has 47% of its kinetic energy on Pd, 36% on Ge and 17% on Sc. Ge moves furthest.", "The spectrum has no gap wider than 6 cm⁻¹.", "The remaining notes are on the crystal's structure and ground state.", "Learned potentials relaxed some other structures of this formula and put them higher, and DFT didn't calculate them, so one may still be lower."]}, "run_times": {"this_property": ["r²SCAN single point (9 atoms, 1,024 k-points): 27 s on 4 vCPUs (AMD EPYC).", "r²SCAN single point, 39 runs: from 37 s (9 atoms, 1,024 k-points) to 6.5 min (36 atoms, 256 k-points) on 16 vCPUs, summing to 92 min.", "phonopy, phonon spectrum and thermal properties from given force constants (9 atoms): 2 s on 4 vCPUs (AMD EPYC).", "phonopy, phonon density of states from given force constants (9 atoms): 1 s on 4 vCPUs (AMD EPYC).", "phonopy, phonon dispersion from given force constants (9 atoms): 2 s on 4 vCPUs (AMD EPYC).", "Together these used 25 vCPU-hours."]}}